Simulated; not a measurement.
{"formula": "InPS4", "space_group": "C2/m", "property": "spin–orbit splittings at the band edges", "method": {"name": "r²SCAN with spin–orbit coupling", "program": "dft", "known_error": "In our tests on 11 semiconductors with no atom heavier than tellurium, r²SCAN's split-off energies were typically 5% under the measured ones (in Carrier and Wei, arXiv:cond-mat/0403409), while its gaps are usually too narrow, and its spin splittings have had only one test against measurement (Sakano et al., arXiv:1205.3005)."}, "notes": ["The bands, and so the gap, were made self-consistent with spin–orbit coupling, with no atom moved.", "The crystal has an inversion, which with time reversal keeps every level twofold, so no band's spins are split.", "Coordinates of k are in the reciprocal axes of the conventional cell.", "The remaining notes are on the crystal's structure and ground state.", "The gap in r²SCAN+rVV10 is typically 20 to 30% too narrow, by our tests."], "caution": "The crystal's structure or ground state is in some doubt; see the notes after the results.", "structure": {"cell": {"a": 11.18, "b": 8.024, "c": 6.104, "beta": 93.38}, "sites": [["In", "4g", 0, 0.2462, 0], ["P", "4i", 0.2004, 0, 0.829], ["S", "4i", 0.1488, 0, 0.1489], ["S", "4i", 0.3855, 0, 0.7899], ["S", "8j", 0.1366, 0.2129, 0.6838]], "relaxed_in": "r²SCAN+rVV10", "starting_structure": "a calculated one from the Open Quantum Materials Database"}, "values": {"r²SCAN_gap_without_the_coupling_eV": 1.71, "r²SCAN_gap_with_the_coupling_eV": 1.71, "valence_top_at": "near k = (0.04, 0.42, −0.06)", "conduction_bottom_at": "zone-boundary point k = (0, 0, 0.5)", "valence_spin_splitting_meV": 0, "valence_spin_splitting_coefficient_α_eV_Å": 0, "conduction_spin_splitting_meV": 0, "conduction_spin_splitting_coefficient_α_eV_Å": 0}, "measured": ["Measured on InPS4 (I-4): band gap 3.44 eV."], "ground_state": {"method": "r²SCAN+rVV10", "program": "dft", "energy_above_hull_meV_per_atom": 13, "magnetic_order": "none"}, "notes_on_the_results": {"notes": ["Without the coupling, neither edge is a threefold level that lies clear of the other bands, so no split-off energy is given.", "The remaining notes are on the crystal's structure and ground state.", "Another structure of this formula, a measured one (COD 2106498) in space group I-4, lies 12 meV per atom below the crystal."]}, "run_times": {"this_property": ["r²SCAN single point, 2 runs (12 atoms): 11 s (32 k-points) and 16 s (144 k-points) on 4 vCPUs (AMD EPYC).", "r²SCAN single point with band energies (12 atoms, 32 k-points, bands at 76 k-points): 8 s on 16 vCPUs (AMD EPYC).", "r²SCAN single point with band energies, 2 runs (12 atoms, 32 k-points): 13 s (bands at 41 k-points) and 13 s (bands at 45 k-points) on 4 vCPUs (AMD EPYC).", "r²SCAN+SOC single point with band energies (12 atoms, 32 k-points, with a search for the band edges over many further k-points): 13 s on 16 vCPUs (AMD EPYC).", "Together these used 9.1 vCPU-minutes."]}}